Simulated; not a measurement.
{"formula": "TaVB4", "space_group": "Immm", "property": "plasma frequency and Fermi velocity", "method": {"name": "r²SCAN", "program": "The DFT code and BoltzTraP2 26.3.1", "known_error": "In our tests on 28 metals, its plasma frequencies missed the measured ones by 13% in the median and were mostly too high, most of all in the magnets Fe and FeSn, at 1.7 and 2.6 times the measured."}, "notes": ["BoltzTraP2 interpolated the bands from 554 irreducible k-points. The sums over the Fermi surface are at 300 K, without spin–orbit coupling, averaged over magnetic domains. The plasma frequency is Drude's, unscreened. All electrons are taken to have one mean free path λ, which isn't calculated. Correlations that make electrons heavier are left out.", "These are the figures of the magnetic order that is given, and can change much with that order.", "The remaining notes are on the crystal's structure and ground state.", "r²SCAN can give a metal moments that are too large, or that the real one lacks, and can choose the wrong order."], "caution": "The crystal's structure or ground state is in some doubt; see the notes after the results.", "structure": {"cell": {"a": 3.041, "b": 5.266, "c": 6.42}, "sites": [["Ta", "2a", 0, 0, 0], ["V", "2c", 0.5, 0.5, 0], ["B", "8l", 0, 0.3333, 0.2473]], "relaxed_in": "r²SCAN", "starting_structure": "a calculated one from the Open Quantum Materials Database"}, "values": {"plasma_frequency_eV": 4.72, "rms_fermi_velocity_1e5_m_per_s": 5.39, "resistivity_times_mean_free_path_1e-16_ohm_m2": 12.7, "lowest_plasma_frequency_eV": 4.27, "highest_plasma_frequency_eV": 5.06, "resistivity_times_mean_free_path_along_best_axis_1e-16_ohm_m2": 11.3, "resistivity_times_mean_free_path_along_worst_axis_1e-16_ohm_m2": 15.3}, "ground_state": {"method": "r²SCAN", "program": "dft", "energy_above_hull_meV_per_atom": 42, "magnetic_order": "antiferromagnetic"}, "notes_on_the_results": {"notes": ["The plasma frequency is 5.06 eV along c, 4.80 along b and 4.27 along a, with a root mean square of 4.72. On their own k-mesh, these sums have 0.25 states per eV and atom at the Fermi level.", "The resistivity times λ is 11.3 × 10⁻¹⁶ Ω m² along c, 12.1 along b and 15.3 along a, with a harmonic mean of 12.7.", "The remaining notes are on the crystal's structure and ground state.", "Another structure of this formula, one from the Materials Project in space group P6/mmm, lies 6 meV per atom below the crystal."]}, "run_times": {"this_property": ["r²SCAN single point with band energies, 3 runs (12 atoms, 1,024 k-points, spin-polarised): from 20 s (bands at 320 k-points) to 32 s (bands at 554 k-points) on 16 vCPUs, summing to 74 s.", "BoltzTraP2, band interpolation and Boltzmann transport, 2 runs (12 atoms, 12 bands): 12 s (554 irreducible k-points) and 18 s (216 irreducible k-points) on 4 vCPUs (Intel Xeon).", "Together these used 22 vCPU-minutes."]}}